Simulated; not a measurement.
{"formula": "HfO2", "space_group": "Pca2_1", "property": "point defect", "of": {"defect": "Rh on Hf's site"}, "method": {"name": "DD-RSH-CAM supercell at one k-point, with the atoms relaxed from where r²SCAN left them after a search in PBEsol, and corrected for its size, with r²SCAN's changes of energy in a larger supercell of 192 atoms", "program": "VASP 6.6.1, with our DFT code for the band gap and the permittivities, and pydefect 0.10.1 for the correction", "known_error": "Only four levels of V to Ni in semiconductors were checked, which were 0.5 eV from measured ones on average and up to 1.2; those tests had no larger supercell, no relaxation in the hybrid and no 4d or 5d guest. This method failed a later check on impurities of many sorts, though it would have passed without the cases in Ge. It missed 6 of 24 measured levels, and we allowed at most a fifth. With each missed one put at a band edge, it was off by 19% of the gap on average, and a guess of mid-gap by 28%. That leaves out 82 more, which it hadn't settled or hadn't been run for. Of the 17 in hosts other than Ge it missed 3, and was off by 14%, against that guess's 25%."}, "notes": ["Charges from +3 to −3 were calculated, in a supercell of 96 atoms whose images lie 10.5 Å apart. There, at one mean-value k-point, away from Γ, VASP relaxed 74 defect structures with PBEsol, and then, with r²SCAN, the best at each charge that the defect held. A relaxation stops, often at its first step in the second functional, once it is predicted to gain under 4 meV more in the first or 8 meV in the second, and that gain is counted. One that runs out of steps may have up to 50 meV left. The size correction (after Kumagai and Oba) uses a static permittivity of 19 to 24 by axis.", "Where Rh has a partly filled d or f shell, its levels are less sure, since its starting structures and spins come from semilocal functionals, and a hybrid too can misplace such a shell.", "The remaining notes are on the crystal's structure and ground state.", "The gap in r²SCAN is typically 20 to 30% too narrow, by our tests."], "caution": "Some of these results are doubtful; see the notes after them.", "structure": {"cell": {"a": 5.247, "b": 5.031, "c": 5.06}, "sites": [["Hf", "4a", 0.0325, 0.233, 0], ["O", "4a", 0.133, 0.43, 0.3602], ["O", "4a", 0.2321, 0.9611, 0.7499]], "relaxed_in": "r²SCAN", "starting_structure": "a calculated one from the Materials Project"}, "values": {"host_band_gap_eV": 7.19, "stable_charges": [3, 1, 0, -1, -2, -3], "further_charges_may_be_stable": true, "transition_levels": [{"charges": "+3/+1", "above_valence_band_eV": 1.15, "below_conduction_band_eV": 6.03}, {"charges": "+1/0", "above_valence_band_eV": 1.68, "below_conduction_band_eV": 5.51}, {"charges": "0/-1", "above_valence_band_eV": 2.23, "below_conduction_band_eV": 4.96}, {"charges": "-1/-2", "above_valence_band_eV": 4.1, "below_conduction_band_eV": 3.09}, {"charges": "-2/-3", "above_valence_band_eV": 5.12, "below_conduction_band_eV": 2.07}], "capture_of_a_carrier": {"charge_before": -2, "captures": "hole", "zero_phonon_line_eV": 4.1, "relaxation_energy_eV": 1.53, "mean_phonon_energy_meV": 54, "huang_rhys_factor": 28.2, "classical_barrier_to_nonradiative_capture_eV": 1.08, "emission_peak_if_radiative_eV": 2.57, "emission_width_at_300_K_eV": 0.77}}, "ground_state": {"method": "r²SCAN", "program": "our DFT code", "energy_above_hull_meV_per_atom": 20, "magnetic_order": "none"}, "notes_on_the_results": {"notes": ["VASP then relaxed the perfect cell and eight of the defect's structures in DD-RSH-CAM, on the same lattice. The perfect cell's atoms moved by up to 0.05 Å, which gained 0.15 eV, and the defect's structures were given the same moves beforehand. The valence-band top is the perfect cell's highest level, moved by r²SCAN's step from its k-point to the true top. The gap of 7.19 eV is DD-RSH-CAM's by our DFT code on r²SCAN's structure, plus the 0.07 eV by which relaxing widened it at the cell's k-point. These values leave out spin–orbit coupling, which narrows the ground state's gap by 0.05 eV. DD-RSH-CAM's share of exact exchange falls from 100% at short range to 21% at long range, which is the inverse of the crystal's electronic permittivity, and is half way between at 0.3 Å. Where a band edge is made of d levels whose shell isn't full, DD-RSH-CAM's gap can be far too wide: by 1 to 3 eV in the monoxides from MnO to NiO (Liu et al., 2020, J. Phys.: Condens. Matter 32, 015502). In our tests it is 0.7 eV too wide in TiO₂, whose shell is empty, and in LiCoO₂, whose cobalt has no moment, it is 6.5 eV where HSE06 gives 4.2.", "With r²SCAN, VASP also relaxed the states that are stable or nearly so in a larger supercell, of 192 atoms whose images lie 14.3 Å apart, and corrected them likewise. That changed their energies by +0.26 eV at +3, +0.10 eV at +2, +0.03 eV at +1, 0.00 eV at 0, 0.00 eV at −1, 0.00 eV at −2 and +0.05 eV at −3. DD-RSH-CAM wasn't run in that cell, and its energies at those charges are given the same changes.", "As the Fermi level rises through the gap, the defect's charge goes from +3 to +1, then 0, then −1, then −2, then −3. (+3/+1) lies 1.15 eV above the valence-band top and 6.03 eV below the conduction-band bottom. It takes more than one electron at once (negative U), and there the charge +2 lies 0.21 eV higher. (+1/0) lies 1.68 eV above the valence-band top and 5.51 eV below the conduction-band bottom. (0/−1) lies 2.23 eV above the valence-band top and 4.96 eV below the conduction-band bottom. (−1/−2) lies 4.10 eV above the valence-band top and 3.09 eV below the conduction-band bottom. (−2/−3) lies 5.12 eV above the valence-band top and 2.07 eV below the conduction-band bottom.", "Counting from the valence-band top, the study from r²SCAN's energies, in HSE06's gap of 6.1 eV, has (+2/+1) at 0.67 eV; (+1/0) at 1.26 eV; (0/−1) at 2.04 eV; (−1/−2) at 3.65 eV; (−2/−3) at 4.20 eV. That puts (+2/+1) 5.41 eV, (+1/0) 4.82 eV, (0/−1) 4.05 eV, (−1/−2) 2.44 eV and (−2/−3) 1.88 eV below HSE06's conduction-band bottom.", "At a charge of −1, it has 6 O at 2.00 to 2.20 Å, where Hf had 7 O at 2.03 to 2.29 Å (of which 1 O is now 2.96 Å away), and lies 0.3 Å off the site. At a charge of −2, with one unpaired electron and 86% of the atoms' spin on one Rh, it has 5 O at 2.08 to 2.28 Å, where Hf had 7 O at 2.03 to 2.29 Å (of which 2 O are now 2.59 to 2.85 Å away), and lies 0.3 Å off the site. At a charge of 0, with one unpaired electron and 74% of the atoms' spin on one Rh, it has 6 O at 1.94 to 2.08 Å, where Hf had 7 O at 2.03 to 2.29 Å (of which 1 O is now 2.87 Å away), and lies 0.3 Å off the site. At a charge of −3, it has 4 O at 2.01 to 2.11 Å, where Hf had 7 O at 2.03 to 2.29 Å (of which 3 O are now 2.96 to 3.34 Å away), and lies 1.0 Å off the site. At a charge of +1, with two unpaired electrons and 85% of the atoms' spin on one Rh and one O, it has 6 O at 1.95 to 2.02 Å, where Hf had 7 O at 2.03 to 2.29 Å (of which 1 O is now 2.93 Å away), and lies 0.3 Å off the site.", "The defect's own relaxation in DD-RSH-CAM gained 0.53 eV at +3, 0.33 eV at +2, 0.22 eV at +1, 0.04 eV at 0, 0.03 eV at −1, 0.05 eV at −2 and 0.09 eV at −3.", "At a charge of −2 the defect can capture a hole from the valence-band top, which frees 4.10 eV. The atoms then move, by 3.3 amu^½ Å in mass-weighted distance, and give 1.53 eV to phonons, so the emission peaks at 2.57 eV. Of that relaxation, 0.31 eV is the correction for the cell's size, mostly for the ions' polarisation beyond it. The motion and its forces are only those within the cell. By the forces that set off that motion, the phonons' mean energy is 54 meV, and so the Huang–Rhys factor is 28. That makes the band 0.68 eV wide at half its height in the cold, and 0.77 eV at 300 K. The two states' parabolas cross 1.1 eV up, which is the classical barrier to capture without light. Any error in DD-RSH-CAM's gap passes into these energies. Stiff modes rule the phonons' mean energy, so the Huang–Rhys factor is a lower bound. This isn't the light of a transition within Rh's own d or f shells, which wasn't calculated. This hybrid's light wasn't checked against measurement.", "No charge more positive than +3 was calculated, though it may reach one, so a level may be missing. Each charge's spin was chosen at a k-point that splits degenerate levels, and in PBEsol unless another came close there, so a higher one may be the true one. Only the nearest neighbours are listed, so longer bonds may be left out.", "In the study in r²SCAN, the last hole at a charge of +3 is bound hardly more deeply, if at all, than one that traps itself in the perfect crystal, which gains 0.57 eV with its self-interaction avoided. So it may belong or pass to the host, and that charge may not be stable.", "The functionals r²SCAN, HSE06 and DD-RSH-CAM agree that this defect can turn positive (a donor level) or negative (an acceptor level), but not on its charges: in r²SCAN it is stable at a charge of +2, +1, 0, −1, −2 and −3; in HSE06 and DD-RSH-CAM at +3, +1, 0, −1, −2 and −3. A level counts here however deep it is, and needn't dope the crystal. Further charges may be stable in r²SCAN and DD-RSH-CAM. Of the levels that can be compared, (+3/+1) differs most: HSE06 and DD-RSH-CAM put it 7% and 16% of the way up their gaps, and differ by 9% of the gap. These results aren't independent: each hybrid starts from r²SCAN's structures and spins and tries no other charge, and r²SCAN takes HSE06's band edges.", "Across a series of dopants on Hf's site in this crystal, r²SCAN, HSE06 and DD-RSH-CAM mostly agree on the trend of the levels that all three give as values. Among 10 dopants, 29 pairs of those levels have the same charges and lie at least 5% of the gap apart in some functional, and all three put 26 of these pairs in the same order. That leaves out any level that one of them doesn't settle, on which they may agree less. On whether a dopant can turn positive, negative, both or neither anywhere in the gap, they agree for 10 of the 10 whose stable charges all three give.", "The remaining notes are on the crystal's structure and ground state.", "The crystal lies 20 meV per atom above another structure of this formula, a measured one (COD 1528988) in space group P2_1/c."]}, "run_times": {"this_property": ["Our DFT code, r²SCAN DFPT permittivity and Born charges with their ground state (12 atoms, 96 k-points, further k-points of its own for the field's response): 10 s on 16 vCPUs (AMD EPYC).", "Our DFT code, RPA@r²SCAN dielectric matrix at one q-point with its ground state (12 atoms, 4 k-points, 1,199 empty bands, 150 eV screening cutoff): 20 s on 16 vCPUs (AMD EPYC).", "Our DFT code, DD-RSH-CAM single point (12 atoms, 36 k-points): 30 s on 16 vCPUs (AMD EPYC).", "Our DFT code, DD-RSH-CAM's screened stand-in single point with band energies (12 atoms, 36 k-points, bands at 10 k-points): 87 s on 16 vCPUs (AMD EPYC).", "Our DFT code, r²SCAN single point (12 atoms, 96 k-points): 13 s on 4 vCPUs (AMD EPYC).", "Our DFT code, HSE06 single point with band energies (12 atoms, 36 k-points, bands at 10 k-points): 60 s on 16 vCPUs (AMD EPYC).", "Our DFT code, r²SCAN single point with band energies (12 atoms, 128 k-points, bands at 4 k-points): 17 s on 4 vCPUs (AMD EPYC).", "Our DFT code, r²SCAN DFPT Γ-point phonons, permittivity and Born charges with their ground state (12 atoms, 96 k-points, further k-points of its own for the field's response): 32 s on 16 vCPUs (AMD EPYC).", "pydefect, finite-size charge corrections, 94 runs: 1 to 4 s each on 4 vCPUs, summing to 3.2 min.", "Its runs, timed or not, include those on the perfect crystal, and the semilocal search for the defect's structures."]}}